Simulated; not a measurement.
{"formula": "PoO2", "space_group": "Fm-3m", "property": "point defect", "of": {"defect": "Nb on Po's site"}, "method": {"name": "HSE06 supercell at one k-point, with the atoms held where r²SCAN left them after a search in PBEsol, and corrected for its size", "program": "VASP 6.6.1, with our DFT code for the band gap and the permittivities, and pydefect 0.10.1 for the correction", "known_error": "Twenty donors' levels were 0.13 eV from measured ones on average, but the eight deeper than 0.1 eV were 0.3 off and the worst 1.2."}, "notes": ["Charges from +1 to −1 were calculated, in a supercell of 60 atoms whose images lie 10.2 Å apart. There, at one mean-value k-point, away from Γ, VASP relaxed eleven defect structures with PBEsol, and then, with r²SCAN, the best at each charge that the defect held. A relaxation stops, often at its first step in the second functional, once it is predicted to gain under 4 meV more in the first or 8 meV in the second, and that gain is counted. One that runs out of steps may have up to 50 meV left. The size correction (after Kumagai and Oba) uses a static permittivity of over 200.", "Where Nb has a partly filled d or f shell, its levels are less sure, since its structures and spins come from semilocal functionals, and a hybrid too can misplace such a shell.", "Only the nearest neighbours are listed, so longer bonds may be left out.", "A shallow level's depth isn't the hybrid's own, since the model takes its mass and permittivity from the study in r²SCAN. In such a compound of Po, HSE06's gap may be too wide as well as too narrow, and the levels' depths err with it.", "The remaining notes are on the crystal's structure and ground state.", "A real form can lie above another if it is made at high pressure or temperature. DFT can also misrank two forms, as r²SCAN puts rutile above anatase, and hcp Co above bcc.", "Nearly all the compounds of Po from which the hull is built are copies of like elements' compounds, so a missing competing phase is likelier than usual.", "Without spin–orbit coupling, the gap in r²SCAN of a compound of Pb, Bi or Po can be far wider than the real one, as it is in PbTe and Bi₂Te₃.", "With spin–orbit coupling a gap in r²SCAN is usually too narrow, so it needn't be nearer the real one than the gap without."], "caution": "Some of these results are doubtful; see the notes after them.", "values": {"host_band_gap_eV": 2.58, "stable_charges": [1, 0], "transition_levels": [{"charges": "+1/0", "above_valence_band_eV": 2.58, "below_conduction_band_eV": 0.0, "kind": "shallow donor"}]}, "structure": {"cell": {"a": 5.453}, "sites": [["Po", "4a", 0, 0, 0], ["O", "8c", 0.25, 0.25, 0.25]], "relaxed_in": "r²SCAN", "starting_structure": "a measured one from the Crystallography Open Database"}, "ground_state": {"method": "r²SCAN", "program": "our DFT code", "energy_above_hull_meV_per_atom": 73, "magnetic_order": "none"}, "notes_on_the_results": {"notes": ["VASP then ran HSE06 on two of the defect's structures and on the perfect cell, with the atoms held. Those are the states that were stable in r²SCAN or might become so, with any other spin that lay lowest in PBEsol but that neither of the two could hold, and the hybrid hasn't tested any other charge. The valence-band top is the perfect cell's highest level, moved by r²SCAN's step from its k-point to the true top, and the gap of 2.6 eV is HSE06's by our DFT code. These values leave out spin–orbit coupling, which narrows the ground state's gap by 0.62 eV.", "As the Fermi level rises through the gap, the defect's charge goes from +1 to 0. (+1/0) is shallow: no deeper state of its electron was found, and a hydrogen-like model with a calculated band mass of 0.32 free-electron masses binds it by under 0.01 eV. No negative state was found to be stable in the gap.", "Counting from the valence-band top, the study from r²SCAN's energies, in the same gap, has (+1/0) shallow, under 0.01 eV from the conduction-band bottom by a hydrogen-like model.", "At a charge of +1, it has 5 O at 1.91 to 2.52 Å, where Po had 8 O at 2.36 Å (of which 3 O are now 2.60 to 3.06 Å away).", "In HSE06 some of the charge is in a band at a charge of 0, so that state is left out.", "These further numbers aren't settled. A state at a charge of 0 isn't counted, since some of the charge is in a band. If it is counted, then by HSE06's own states, at +1 and 0, (+1/0) lies 1.11 eV inside the conduction band. The energy of so spread an electron depends on the cell. At its one k-point, the perfect crystal's lowest empty level lies 0.23 eV above the conduction-band bottom, and the electron gains up to 0.16 eV by exchange with itself.", "The remaining notes are on the crystal's structure and ground state.", "Its volume ends 9% smaller than in the measured structure from which it began, which is beyond the usual error.", "The crystal lies 73 meV per atom above another structure of this formula, one built by analogy with a form of TeO₂, in space group Pbca."]}, "run_times": {"this_property": ["Our DFT code, r²SCAN single point (3 atoms, 6×6×6 k-mesh): 2 s on 4 vCPUs (AMD EPYC).", "Our DFT code, HSE06 single point with band energies (3 atoms, 6×6×6 k-mesh, bands at 2 k-points): 9 s on 16 vCPUs (AMD EPYC).", "Our DFT code, r²SCAN single point with band energies (3 atoms, 432 k-points, bands at 4 k-points): 2 s on 4 vCPUs (AMD EPYC).", "Our DFT code, r²SCAN DFPT Γ-point phonons, permittivity and Born charges with their ground state (3 atoms, 6×6×6 k-mesh, 6×6×6 k-mesh for the field's response in a reduced basis, 10×10×10 k-mesh for the sum of the electric susceptibility): 22 s on 4 vCPUs (Intel Xeon 6975P-C).", "Our DFT code, r²SCAN DFPT Γ-point phonons with their ground state (3 atoms, 1,024 k-points): 1.9 min on 4 vCPUs (AMD EPYC 7R43).", "pydefect, finite-size charge corrections, 12 runs: 2 to 3 s each on 4 vCPUs, summing to 28 s.", "Its runs, timed or not, include those on the perfect crystal, and the semilocal search for the defect's structures."]}}